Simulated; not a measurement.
{"formula": "K2BiInBr6", "space_group": "R3", "property": "band gap", "method": {"name": "HSE06, without phonons or spin–orbit coupling, but for the values that name the coupling", "program": "dft", "known_error": "In our tests on 56 compounds of Tl, Pb or Bi, HSE06 without spin–orbit coupling missed the measured gap by 0.5 eV on average, and was usually too wide."}, "notes": ["The change that spin–orbit coupling makes to the gap is from HSE06 made self-consistent with it.", "The gap with the coupling is the one to compare with measurement.", "In our tests on 16 gaps under 4 eV, HSE06 with the coupling was 0.2 eV narrower than measured on average, and it can be 1 eV narrower in an ionic crystal."], "values": {"band_gap_eV": 2.21, "gap_type": "direct", "valence_top_at": "Γ", "conduction_bottom_at": "Γ", "least_direct_gap_eV": 2.21, "band_gap_with_spin_orbit_eV": 1.15, "least_direct_gap_with_spin_orbit_eV": 1.15}, "structure": {"cell": {"a": 8.025, "c": 20.259}, "sites": [["K", "3a", 0, 0, 0], ["K", "3a", 0, 0, 0.4886], ["Bi", "3a", 0, 0, 0.6995], ["In", "3a", 0, 0, 0.2068], ["Br", "9b", 0.0086, 0.3946, 0.4423], ["Br", "9b", 0.0653, 0.6941, 0.2791]], "relaxed_in": "r²SCAN+rVV10", "starting_structure": "a calculated one from the Alexandria database"}, "ground_state": {"method": "r²SCAN+rVV10", "program": "dft", "energy_above_hull_meV_per_atom": 71, "band_gap_eV": 1.89, "band_gap_with_spin_orbit_eV": 0.87, "magnetic_order": "none"}, "run_times": {"this_property": ["HSE06 single point with band energies, 2 runs (10 atoms): 15 s (2×2×2 k-mesh, bands at 2 k-points) and 23 s (3×3×3 k-mesh, bands at 1 k-point) on 16 vCPUs (Intel Xeon).", "HSE06+SOC single point with band energies (10 atoms, 2×2×2 k-mesh, bands at 2 k-points): 2.5 min on 16 vCPUs (Intel Xeon).", "Together these used 50 vCPU-minutes."]}}